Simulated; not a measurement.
{"formula": "YCu3Pt4O12", "space_group": "Im-3", "property": "band gap", "method": {"name": "HSE06, without phonons or spin–orbit coupling", "program": "dft", "known_error": "In our tests HSE06 left no gap in two magnets that are measured to have one of about 1 eV or more."}, "notes": ["The calculation keeps the crystal's symmetry, so it could miss a gap that needs orbitals or charges to order, or atoms to pair.", "The remaining notes are on the crystal's structure and ground state.", "r²SCAN binds monovalent Cu in oxides too weakly against divalent Cu and the metal, by about 0.1 eV for each Cu atom in our test against measurement. So it makes Cu₂O unstable against CuO and Cu, though the real one is stable.", "Without a U, r²SCAN can turn an insulating oxide or halide with moments into a metal.", "r²SCAN can give a metal moments that are too large, or that the real one lacks, and can choose the wrong order."], "caution": "The crystal's structure or ground state is in some doubt; see the notes after the results.", "structure": {"cell": {"a": 7.542}, "sites": [["Y", "2a", 0, 0, 0], ["Cu", "6b", 0, 0.5, 0.5], ["Pt", "8c", 0.25, 0.25, 0.25], ["O", "24g", 0, 0.1646, 0.2996]], "relaxed_in": "r²SCAN", "starting_structure": "a calculated one from the Open Quantum Materials Database"}, "values": {"band_gap_eV": 0.0, "sizes_of_the_largest_moments_within_atomic_spheres_μB": {"Cu": 0.69, "Pt": 0.14}}, "ground_state": {"method": "r²SCAN", "program": "dft", "energy_above_hull_meV_per_atom": 101, "band_gap_eV": 0.0, "band_gap_with_spin_orbit_eV": 0.0, "magnetic_order": "ferromagnetic", "kind_of_order_is_decided_in_this_method": false}, "notes_on_the_results": {"notes": ["It isn't counted as a half-metal in HSE06: the majority spin has a gap of 2.42 eV, but the Fermi level lies at or beyond its upper edge.", "The remaining notes are on the crystal's structure and ground state.", "The magnetic order is undecided, since the lowest states are too close to rank with confidence.", "The ground state's Fermi level lies about 0.2 eV above a gap of about 0.7 eV, with 1 electron between them for every 20 atoms."]}, "run_times": {"this_property": ["HSE06 single point with band energies, 2 runs (20 atoms, 4×4×4 k-mesh, bands at 3 k-points, spin-polarised): 38 s to 2.2 min each on 16 vCPUs.", "PBEsol+U single point, 2 runs (20 atoms, 3×3×3 k-mesh, spin-polarised): 10 s each on 4 vCPUs (Intel Xeon).", "PBEsol+U search for the lowest filling of the orbitals (20 atoms, 3×3×3 k-mesh, spin-polarised, light settings): 10 s on 4 vCPUs (Intel Xeon).", "Together these used 48 vCPU-minutes."]}}